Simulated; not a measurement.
{"formula": "RbCuCdS2", "space_group": "Cmme", "property": "Bader charges", "method": {"name": "r²SCAN+rVV10, with Bader's analysis of the density", "program": "our DFT code", "known_error": "In our tests on over 100 crystals, our DFT code's and VASP's mean charges of an element differed by 0.01 e in the median, and by about 0.3 e at most, in perchlorates, where our DFT code's match a calculation with all the electrons."}, "notes": ["A Bader charge is not an oxidation state: in a salt it's usually smaller, and in an alloy it also counts how the atoms share the space.", "Our own script averages the atoms' charges, and gives any maximum of the density on a bond between two like atoms of a non-metal or metalloid to those atoms.", "The remaining notes are on the crystal's structure and ground state.", "r²SCAN+rVV10 puts Cu's and Ag's filled d levels too high, so such a compound's gap is typically 0.6 to 1.1 eV too narrow, and can close."], "caution": "The crystal's structure or ground state is in some doubt; see the notes after the results.", "structure": {"cell": {"a": 6.392, "b": 13.908, "c": 5.556}, "sites": [["Rb", "4g", 0, 0.25, 0.2414], ["Cu", "4c", 0, 0, 0], ["Cd", "4b", 0.25, 0, 0.5], ["S", "8m", 0, 0.112, 0.7364]], "relaxed_in": "r²SCAN+rVV10", "starting_structure": "a calculated one from the Alexandria database"}, "values": {"mean_charges_e": {"Rb": 0.83, "Cu": 0.33, "Cd": 0.84, "S": -1.0}, "mean_basin_volumes_Å3": {"Rb": 27.9, "Cu": 17.6, "Cd": 18.4, "S": 29.8}}, "ground_state": {"method": "r²SCAN+rVV10", "program": "our DFT code", "energy_above_hull_meV_per_atom": 15, "magnetic_order": "none"}, "notes_on_the_results": {"notes": ["The remaining notes are on the crystal's structure and ground state.", "The crystal's relaxation moved far from the starting structure.", "The crystal's relaxation began in space group P2/c with 10 atoms in the primitive cell, and ended within 0.03 Å of the higher symmetry of space group Cmme."]}, "run_times": {"this_property": ["Our DFT code, r²SCAN+rVV10 single point with Bader charges (10 atoms, 160 k-points): 14 s on 16 vCPUs (Intel Xeon)."]}}